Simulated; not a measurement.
{"formula": "Na2AuBi", "space_group": "Cmcm", "property": "band gap under pressure", "method": {"name": "r²SCAN+rVV10, from cells of slightly less and more volume with the shape and atoms relaxed, at 0 K", "program": "dft", "known_error": "In our tests of r²SCAN on nine mostly stiff crystals without moments, the gap's dE/d ln V was on average 1.0 eV from the measured one and its dE/dP 7 meV per GPa, though a soft crystal's error per GPa can be many times that."}, "notes": ["The remaining notes are on the crystal's structure and ground state.", "The ground state's two gaps alone don't show whether spin–orbit coupling has inverted the bands.", "Without spin–orbit coupling, the gap in r²SCAN+rVV10 of a compound of Pb, Bi or Po can be far wider than the real one, as it is in PbTe and Bi₂Te₃.", "With spin–orbit coupling a gap in r²SCAN+rVV10 is usually too narrow, unless the bands are inverted, so it needn't be nearer the real one than the gap without."], "caution": "Some of these results are doubtful; see the notes after them.", "structure": {"cell": {"a": 9.35, "b": 7.644, "c": 5.822}, "sites": [["Na", "8g", 0.1798, 0.3265, 0.25], ["Au", "4a", 0, 0, 0], ["Bi", "4c", 0, 0.6913, 0.25]], "relaxed_in": "r²SCAN+rVV10", "starting_structure": "a calculated one from the Materials Project"}, "values": {"gap_slope_with_pressure_meV_per_GPa": -112, "gap_slope_with_log_volume_eV": 3.13, "least_direct_gap_slope_with_log_volume_eV": -0.16, "hydrostatic_bulk_modulus_GPa": 27.9}, "ground_state": {"method": "r²SCAN+rVV10", "program": "dft", "energy_above_hull_meV_per_atom": 0, "band_gap_eV": 0.49, "band_gap_with_spin_orbit_eV": 0.24, "magnetic_order": "none"}, "notes_on_the_results": {"notes": ["With 2% less and more volume (steps of 0.02 in ln V), and the shape and atoms relaxed, the pressure changes by +0.59 and −0.53 GPa, which is a bulk modulus of 27.9 GPa. Each 1% of volume changes a by 0.43%, b by 0.22% and c by 0.34%.", "The r²SCAN+rVV10 gap changes by −64 meV when squeezed and by +61 meV when stretched, so dE/d ln V is 3.13 eV and dE/dP is −112.2 meV per GPa.", "The least direct gap changes by +3 meV when squeezed and by −4 meV when stretched, so its dE/d ln V is −0.16 eV and its dE/dP is 5.6 meV per GPa.", "A slope of under 1 eV in the volume is within the method's error, so even its sign is unsure.", "Spin–orbit coupling more than halves the gap in r²SCAN+rVV10, so these values, which leave it out, may be far off.", "The remaining notes are on the crystal's structure and ground state.", "Learned potentials relaxed some other structures of this formula and put them higher, and DFT didn't calculate them, so one may still be lower."]}, "run_times": {"this_property": ["r²SCAN+rVV10 relaxation in a fixed cell, 6 runs (8 atoms, 180 k-points): from 6 s (2 steps) to 14 s (4 steps) on 16 vCPUs (AMD EPYC), summing to 58 s.", "r²SCAN+rVV10 single point with band energies, 3 runs (8 atoms): from 12 s (120 k-points, bands at 38 k-points) to 19 s (120 k-points, bands at 61 k-points) on 4 vCPUs (AMD EPYC), summing to 49 s.", "Together these used 19 vCPU-minutes."]}}